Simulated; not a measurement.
{"fragment": "HCHO", "formula": "CH2O", "face": "NiAl(100)", "about": "Part of a network of reactions for the thermal atomic layer deposition of NiAl on itself. The slab was cut from the crystal at rev-vdW-DF2's lattice (a = 2.881 Å), and is 8.6 Å thick, with its lowest 57% of atoms held and Al outermost. In rev-vdW-DF2 its surface energy is 26% above that of the lowest face that was tried, (110), at chemical potentials midway between those of the film's equilibria with its two neighbouring solids. In rev-vdW-DF2's tests of this slab with Cl, CO and an adatom, a finer k-mesh than the energies' moved an energy of adsorption by up to 0.02 eV (1.4%), a wider cell (where the site was the same) by 0.007 eV (0.4%), and more held layers by 0.03 eV (1.9%), where the percentages are of those energies' mean size.", "method": "Plane-wave PAW DFT. rev-vdW-DF2 made the structures and vibrations, from starts that learned potentials proposed, and r²SCAN+rVV10, optB88-vdW and RPBE are single points on those structures. optB88-vdW is close kin to rev-vdW-DF2, so their agreement shows little, and RPBE has no dispersion, so it binds large fragments too weakly. A star marks what is adsorbed. Each fragment is alone in its cell on a clean face, where a film that grows is crowded and rough. Energies are electronic, with no zero-point energy unless they say so. The slab is Al48Ni36, with its lowest 48 atoms held, in a cell of 1.00 nm² by 25 Å, with a dipole correction. Its k-mesh is 2×2 shifted for structures and 3×3 shifted for energies, which are extrapolated from a Gaussian smearing of 0.2 eV. Each energy had a search for lower electronic states. rev-vdW-DF2's also tested for a magnet, and the other methods have spin only where it found one. Free molecules and solids were relaxed in rev-vdW-DF2 too, in cells and meshes of their own, and each method has one cutoff for them and the slab. Atoms count as bonded within 1.22 times the sum of their covalent radii plus 0.1 Å, and hollows of different stacking aren't told apart. Wavenumbers are with the slab held still, so by the reduced mass the stretch of a bond to one of its atoms is too low, by up to about half where that atom is much the lighter.", "search": "The learned potential PET-MAD relaxed 40 starts, which were made by docking it at random sites. It then tried 16 changes to the lowest. Another learned potential relaxed 96 more starts. DFT relaxed 2 of the proposed structures.", "known_errors": ["Against 9 binding energies of H, O and small molecules on Ru, Rh and Ir, derived from measurements, the mean absolute error was 0.33 eV (29% of the mean size) in rev-vdW-DF2, 0.49 (43%) in r²SCAN+rVV10, 0.33 (29%) in optB88-vdW and 0.29 (25%) in RPBE. In rev-vdW-DF2, all of them were too strong. RPBE's error is mostly that of NH₃ and two alkanes, which it binds too weakly or not at all. In rev-vdW-DF2, 7 differences between them of over 0.2 eV (0.61 on average) were 25% off, and 100% had the right sign. So rev-vdW-DF2 missed our pass mark (0.2 eV and 25%, with differences under 50% off and 85% right in sign). Trends between faces are barely tested. No measured case had a halogen, a precursor or a large ligand, or was on Mo or a compound.", "A random 75 early fragments were searched again, about three times as hard and from another seed. In rev-vdW-DF2 that found a state over 0.1 eV lower (3% of a mean formation energy) in 6 of them, by at most 0.8 eV. The larger ones among them had had about 50 to 65 starts on PET-MAD, where later ones have 112."], "adsorption_energy_eV": {"reaction": "HCHO(g) → HCHO*", "rev-vdW-DF2": -2.72, "r²SCAN+rVV10": -2.97, "optB88-vdW": -2.82, "RPBE": -2.04, "range": "0.93 eV, 35% of their mean size (0.25 eV without RPBE)", "signs": "agree"}, "formation_energy_eV": {"reaction": "CH4(g) + H2O(g) → HCHO* + 2 H2(g)", "rev-vdW-DF2": -0.39, "r²SCAN+rVV10": -0.36, "optB88-vdW": -0.55, "RPBE": 0.32, "range": "0.87 eV, 215% of their mean size (0.19 eV without RPBE)", "signs": "differ, but only by RPBE's"}, "desorption": {"about": "Whole, by detailed balance with an ideal gas, assuming that every collision sticks with no barrier, on 15 sites a nm². It may react sooner. The adsorbate's atoms vibrate harmonically on a rigid slab, with imaginary modes and those under 50 cm⁻¹ raised to that, which understates the entropy of what is loosely bound.", "°C": [200, 300, 400], "rev-vdW-DF2_zero_point_change_on_adsorbing_eV": 0.08, "free_energy_of_adsorption_at_10_Pa_eV": {"rev-vdW-DF2": [-1.4, -1.14, -0.88], "r²SCAN+rVV10": [-1.64, -1.38, -1.12], "optB88-vdW": [-1.5, -1.23, -0.97], "RPBE": [-0.72, -0.46, -0.2]}, "log10_rate_constant_per_s": {"rev-vdW-DF2": [-10.8, -5.9, -2.5], "r²SCAN+rVV10": [-13.4, -8.0, -4.3], "optB88-vdW": [-11.8, -6.7, -3.2], "RPBE": [-3.5, 0.1, 2.6], "range": [9.9, 8.1, 6.9], "range_without_RPBE": [2.6, 2.1, 1.8]}}, "in_rev-vdW-DF2": {"bonded": "C to 1 Al; O to 2 Al", "bonds_to_the_slab_Å": {"C1–Al(s)": [2.09], "O4–Al(s)": [1.87, 1.96]}, "own_bonds_Å": {"C1–H2": 1.1, "C1–H3": 1.1, "C1–O4": 1.5}, "bader_charge_e": -1.65, "bader_charges_e": {"C1": -0.26, "H2": -0.0, "H3": 0.02, "O4": -1.41}, "work_function_eV": {"clean": 4.22, "with_it": 4.07}, "largest_move_of_a_slab_atom_Å": 0.26, "wavenumbers_cm-1": "169 244 315 408 469 585 779 1152 1155 1394 2912 2966", "poses_and_their_eV_above_it_on_the_structures_mesh": [["C to 1 Al; O to 2 Al", 0.0], ["C to 1 Al; O to 1 Al", 0.13]], "structure_Å": "C1 0.00 0.00 1.81; H2 0.85 0.47 2.33; H3 -0.59 -0.55 2.56; O4 -0.89 1.11 1.33; Al(s) 0.51 -1.14 0.12; Al(s) -0.32 2.50 0.07; Al(s) -1.93 0.38 -0.05"}, "run_times": ["a search for a fragment's poses with the learned potential PET-MAD (88 atoms): 134 s on 16 vCPUs (AMD EPYC).", "relaxations with a learned potential, and not DFT (88 atoms): 11 s on one shared H100.", "rev-vdW-DF2 relaxation of a slab, 3 runs (84 to 88 atoms): 53 to 106 s each on 16 vCPUs (AMD EPYC, Intel Xeon).", "rev-vdW-DF2 single point on a slab, with a search for lower electronic states, 3 runs (84 to 88 atoms): 25 to 516 s each on 16 vCPUs (AMD EPYC, Intel Xeon).", "r²SCAN+rVV10 single point on a slab, with a search for lower electronic states, 2 runs (84 to 88 atoms): 100 to 214 s each on 16 vCPUs (AMD EPYC, Intel Xeon).", "optB88-vdW single point on a slab, with a search for lower electronic states, 2 runs (84 to 88 atoms): 37 to 45 s each on 16 vCPUs (AMD EPYC).", "RPBE single point on a slab, with a search for lower electronic states, 2 runs (84 to 88 atoms): 58 to 73 s each on 16 vCPUs (Intel Xeon).", "rev-vdW-DF2 force constants of an adsorbate by finite differences in the DFT code (88 atoms): 376 s on 16 vCPUs (Intel Xeon)."]}